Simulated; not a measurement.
{"formula": "Ti3Se", "space_group": "Cmcm", "property": "electron–phonon coupling and superconductivity", "method": {"name": "Harmonic phonons and their coupling to the electrons by linear response in r²SCAN, without spin–orbit coupling, and then the isotropic Eliashberg equations, with an assumed μ* of 0.13, the conventional value (arXiv:cond-mat/9604124), which we take at the phonons' root mean square energy", "program": "dft", "known_error": "In our tests on 39 superconductors it gave 0.3 to 5.5 times the measured transition temperature, and typically 1.3 times, on 20 its λ was typically 1.5 times the value inferred from experiment, and a few metals that hardly superconduct, or don't, got transitions of up to 12 K."}, "notes": ["The mesh of phonons stands for a supercell 12 Å wide. The electrons' smearing of 0.4 eV, with which the phonons were calculated, can hide a weak charge-density wave. For the sums over the Fermi surface, the phonons and their coupling were interpolated onto a much denser mesh.", "Our own script gets the gap at 0 K, which is Δ and not 2Δ, from the isotropic transition by Mitrović's fit, the coherence length from that gap, and the penetration depth from λ and the plasma energy, as means over directions for a crystal without defects."], "structure": {"cell": {"a": 3.412, "b": 9.527, "c": 8.015}, "sites": [["Ti", "4c", 0, 0.0547, 0.25], ["Ti", "8f", 0, 0.365, 0.0398], ["Se", "4c", 0, 0.769, 0.25]], "relaxed_in": "r²SCAN", "starting_structure": "a calculated one from the Alexandria database"}, "values": {"electron_phonon_coupling_lambda": 0.46, "lambda_by_the_element_that_moves": {"Ti": 0.33, "Se": 0.13}, "three_lowest_branches_share_of_lambda_percent": 26, "most_strongly_coupled_share_of_the_zone_that_gives_half_of_lambda_percent": 36, "superconducting_temperature_K": 0.94, "superconducting_temperature_at_other_mu_star_K": {"0.10": 1.8, "0.16": 0.41}, "superconducting_temperature_anisotropic_K": 1.1, "superconducting_temperature_by_mcmillans_formula_K": 1.1, "superconducting_temperature_by_allen_and_dynes_formula_K": 1.1, "superconducting_gap_meV": 0.14, "gap_spread_percent": 69, "london_penetration_depth_nm": 100, "coherence_length_nm": 220, "sommerfeld_coefficient_with_phonon_enhancement_mJ_per_K2_per_mol_of_formula_units": 9.4, "states_of_both_spins_at_fermi_level_per_eV_per_atom": 0.69, "plasma_energy_eV": 2.3, "root_mean_square_fermi_speed_1e6_m_per_s": 0.22, "coupling_weighted_logarithmic_mean_phonon_energy_meV": 21, "coupling_weighted_root_mean_square_phonon_energy_meV": 24, "lambda_times_mean_square_phonon_energy_meV2": 270, "phonon_energy_below_which_half_of_lambda_lies_meV": 22, "highest_phonon_energy_meV": 38}, "ground_state": {"method": "r²SCAN", "program": "dft", "energy_above_hull_meV_per_atom": 3, "magnetic_order": "none"}, "notes_on_the_results": {"notes": ["The anisotropic transition temperature is from equations that let the gap vary over the Fermi surface, and follow the density of states away from the Fermi level. At a quarter of that temperature, the middle 90% of the states at the Fermi level have gaps of 0.11 to 0.22 meV, a spread of 69% of their mean.", "With an eighth of the points on the mesh for the Fermi surface, λ comes out within 1%, and the transition within 0.1 K. The density of states on the mesh for the Fermi surface is 4% above the converged one, so λ is probably about as much too high. The figure that is given for the states at the Fermi level is the converged one, and not the mesh's. The phonons' own mesh wasn't refined. At q = (0, 0, 0.5), q = (0, 1, 0.5) and q = (0.5, 0.5, 0) in the reciprocal axes of the cell that is given, where a distortion would double the primitive cell, the phonons are merely interpolated, so an instability there could be missed."]}, "run_times": {"this_property": ["r²SCAN single point, 2 runs (8 atoms): 4 s (80 k-points) and 17 s (648 k-points) on 4 vCPUs (Intel Xeon 6975P-C).", "r²SCAN relaxation (8 atoms, 288 k-points, 2 steps): 16 s on 4 vCPUs (AMD EPYC).", "r²SCAN DFPT electron–phonon coupling with its ground state, Boltzmann resistivity and Eliashberg equations (8 atoms, 324 k-points, 12-point q-mesh, 6,144-point fine k- and q-mesh): 21 min on 60 vCPUs (AMD EPYC).", "Together these used 21 vCPU-hours."]}}